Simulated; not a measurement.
{"formula": "NaLiFe2Cl8", "space_group": "I-4m2", "property": "band gap", "method": {"name": "HSE06, without phonons or spin–orbit coupling", "program": "dft", "known_error": "In our tests on 44 magnetic insulators of 3d metals, HSE06 missed the measured gap, mostly an edge of absorption, by 0.7 eV on average, and was usually too wide."}, "notes": ["The least direct gap is taken within one spin.", "Excitations within a partly filled d shell can absorb light far below this gap.", "Coordinates of k are in the reciprocal axes of the conventional cell.", "The remaining notes are on the crystal's structure and ground state.", "r²SCAN+U+rVV10 can choose the wrong magnetic order, or give one to a crystal that really has none."], "structure": {"cell": {"a": 8.728, "c": 7.959}, "sites": [["Na", "2a", 0, 0, 0], ["Li", "2c", 0, 0.5, 0.25], ["Fe", "2b", 0, 0, 0.5], ["Fe", "2d", 0, 0.5, 0.75], ["Cl", "8i", 0.2015, 0, 0.6684], ["Cl", "8i", 0.3033, 0, 0.0777]], "relaxed_in": "r²SCAN+U+rVV10 (U = 2.5 eV on Fe)", "starting_structure": "a calculated one from the Alexandria database"}, "values": {"band_gap_eV": 3.58, "gap_type": "indirect", "valence_top_at": "zone-boundary point k = (0.5, 0, 0.5)", "conduction_bottom_at": "Γ", "least_direct_gap_eV": 3.63, "least_direct_gap_at": "Γ", "sizes_of_the_largest_moments_within_atomic_spheres_μB": {"Fe": 3.94, "Cl": 0.14}}, "ground_state": {"method": "r²SCAN+U+rVV10", "program": "dft", "energy_above_hull_meV_per_atom": 68, "band_gap_eV": 2.71, "magnetic_order": "ferrimagnetic"}, "notes_on_the_results": {"notes": ["Both edges belong to the spin of the negative moments.", "The remaining notes are on the crystal's structure and ground state.", "Its opposed Fe moments are equal, as in an antiferromagnet, and it counts as ferrimagnetic only because no symmetry relates their sites."]}, "run_times": {"this_property": ["HSE06 single point with band energies (12 atoms, 3×3×3 k-mesh, bands at 5 k-points, spin-polarised): 36 s on 16 vCPUs (Intel Xeon)."]}}